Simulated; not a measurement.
{"formula": "Cu2HfTe3", "space_group": "C2/m", "property": "lattice thermal conductivity", "of": {"temperature_K": 600}, "method": {"name": "the phonons' Boltzmann equation with three-phonon, four-phonon and isotope scattering, and wave-like tunnelling between branches, on forces from r²SCAN", "program": "The DFT code, phono3py 4.13 and FourPhonon 1.3, with our own scripts for the force constants", "known_error": "In our test of r²SCAN near 300 K on 7 crystals with such strongly damped phonons, it was typically a factor of 1.4 from the measured value, and mostly too low."}, "notes": ["The conductivity is a mean over directions, for the perfect lattice as it is at 0 K, whether or not that survives to this temperature.", "The force constants were fitted to the forces in 118 randomly displaced supercells, without the long-range forces of Born charges, for which the crystal's gap in r²SCAN is too narrow.", "The strongest bonds set the cubic forces' share, which says little of a loosely held atom.", "The carriers' medians are weighted by the heat that each mode carries, and that of the free path needn't be the product of the other two. These medians follow whichever modes still carry the heat, so more scattering can raise them.", "The carriers' speed along a direction is only its part that way, and the figures that name no direction are of the mean.", "Branches are counted from the lowest at each wavevector.", "The phonons' mesh has 810 wavevectors, and a listed mode's share of the heat is that of all its equivalent wavevectors together. The modes nearest Γ also stand for the longer waves that the mesh misses, so their shares, and those of the lowest frequencies, depend on the mesh.", "Tunnelling between branches is in the conductivity, and is left out of the shares of the heat and of the medians.", "An element's sites are numbered in the order in which the structure lists them.", "Wavevectors q are in the reciprocal axes of the conventional cell.", "The values leave out spin–orbit coupling.", "The remaining notes are on the crystal's structure and ground state.", "The ground state's two gaps alone don't show whether spin–orbit coupling has inverted the bands.", "r²SCAN puts Cu's and Ag's filled d levels too high, so such a compound's gap is typically 0.6 to 1.1 eV too narrow, and can close."], "caution": "Some of these results are doubtful; see the notes after them.", "values": {"conductivity_W_per_m_K": 1.2, "conductivity_by_axis_W_per_m_K": {"a": 1.0, "b": 1.7, "c": 0.82}, "principal_conductivities_W_per_m_K": [0.78, 1.1, 1.7], "isotopically_pure_conductivity_W_per_m_K": 1.2, "conductivity_in_100_nm_grains_W_per_m_K": 0.88, "conductivity_by_axis_within_one_100_nm_grain_W_per_m_K": {"a": 0.73, "b": 1.3, "c": 0.6}, "frequency_below_which_heat_is_carried_in_100_nm_grains_cm-1": {"50%": 34, "90%": 68}, "percent_of_heat_by_the_lowest_three_branches_in_100_nm_grains": 76, "lattice_thermal_diffusivity_mm2_per_s": 0.72, "isochoric_heat_capacity_MJ_per_m3_K": 1.64, "heat_carriers": {"median_free_path_nm": 25, "median_speed_km_per_s": 1.7, "median_lifetime_ps": 14, "percent_of_heat_capacity_that_carries_half_the_heat": 0.6}, "heat_carriers_along_the_best_direction": {"median_speed_km_per_s": 1.4, "median_lifetime_ps": 9.5, "percent_of_heat_capacity_that_carries_half_the_heat": 0.6}, "heat_carriers_along_the_worst_direction": {"median_speed_km_per_s": 1.2, "median_lifetime_ps": 16, "percent_of_heat_capacity_that_carries_half_the_heat": 0.24}, "frequency_below_which_heat_is_carried_cm-1": {"50%": 27, "90%": 60}, "percent_of_heat_by_frequency_cm-1": {"0 to 10": 7, "10 to 20": 27, "20 to 30": 20, "30 to 40": 16, "40 to 50": 13, "50 to 60": 7, "60 to 70": 4, "70 to 80": 2, "over 80": 4}, "percent_of_heat_by_branch": {"1": 25, "2": 31, "3": 26, "4": 5, "5": 3, "6": 1, "7 to 36": 8}, "modes_that_carry_the_most_heat": [{"branch": 3, "at": "q = (0, 1/15, 0)", "equivalent_wavevectors": 2, "frequency_cm-1": 19, "speed_km_per_s": 3.5, "lifetime_ps": 46, "percent_of_heat": 3.4}, {"branch": 3, "at": "q = (1/3, 0, 0)", "equivalent_wavevectors": 2, "frequency_cm-1": 20, "speed_km_per_s": 3.5, "lifetime_ps": 34, "percent_of_heat": 2.6}, {"branch": 2, "at": "q = (1/3, 1/15, 0)", "equivalent_wavevectors": 4, "frequency_cm-1": 16, "speed_km_per_s": 2.0, "lifetime_ps": 55, "percent_of_heat": 2.3}, {"branch": 2, "at": "q = (1/3, 0, 0)", "equivalent_wavevectors": 2, "frequency_cm-1": 10, "speed_km_per_s": 1.8, "lifetime_ps": 120, "percent_of_heat": 2.2}, {"branch": 3, "at": "q = (1/3, 1/15, 0)", "equivalent_wavevectors": 4, "frequency_cm-1": 26, "speed_km_per_s": 3.2, "lifetime_ps": 20, "percent_of_heat": 2.1}, {"branch": 1, "at": "q = (0, 1/15, 0)", "equivalent_wavevectors": 2, "frequency_cm-1": 10, "speed_km_per_s": 1.8, "lifetime_ps": 110, "percent_of_heat": 2.1}, {"branch": 3, "at": "q = (0, 0, 1/9)", "equivalent_wavevectors": 2, "frequency_cm-1": 16, "speed_km_per_s": 3.1, "lifetime_ps": 39, "percent_of_heat": 2.1}, {"branch": 3, "at": "q = (1/3, 1/15, −1/9)", "equivalent_wavevectors": 4, "frequency_cm-1": 27, "speed_km_per_s": 3.0, "lifetime_ps": 24, "percent_of_heat": 2.1}], "heat_capacity_weighted_anharmonic_linewidth_percent_of_frequency": 5.7, "that_linewidth_without_four_phonon_scattering_percent": 3.8, "cubic_forces_at_classical_thermal_displacements_percent_of_harmonic": 29, "four_phonon_percent_of_heat_carrying_phonons_scattering": 14, "tunnelling_percent_of_conductivity": 11}, "structure": {"cell": {"a": 20.421, "b": 4.079, "c": 7.314, "beta": 98.89}, "sites": [["Cu", "4i", 0.0487, 0, 0.1492], ["Cu", "4i", 0.2859, 0, 0.5752], ["Hf", "4i", 0.3535, 0, 0.9469], ["Te", "4i", 0.0807, 0, 0.8226], ["Te", "4i", 0.2496, 0, 0.2176], ["Te", "4i", 0.4152, 0, 0.6389]], "relaxed_in": "r²SCAN", "starting_structure": "a measured one from the Crystallography Open Database"}, "ground_state": {"method": "r²SCAN", "program": "dft", "energy_above_hull_meV_per_atom": 0, "magnetic_order": "none"}, "notes_on_the_results": {"notes": ["The direction of the lowest principal value lies 20° from c.", "The conductivity would be 16% higher without four-phonon scattering, and 1% lower in the relaxation-time approximation.", "Our own correction for the longest sound waves, which phono3py's mesh samples poorly, gives 13% of the conductivity.", "The grains' walls are taken to scatter every phonon. The conductivity in grains includes 0.13 W/(m K) of tunnelling, which was calculated again with the walls' scattering added to the modes' widths. The values by axis within one grain include tunnelling.", "Tunnelling isn't calculated again for the mean values without four-phonon scattering and with one isotope of each element, but is held at 0.13 W/(m K).", "By the fitted force constants, the lowest optical mode at Γ is 41 cm⁻¹, moving the atoms mostly along b, with 52% of its kinetic energy on Te (32% on Te3 and 16% on Te1), 29% on Hf and 18% on Cu (18% on Cu1); and the lowest mode of the waves that double the cell, at the zone-boundary point q = (1, 0, 0), is 21 cm⁻¹, moving the atoms mostly along c, with 54% of its kinetic energy on Te (26% on Te2 and 15% on Te3), 28% on Hf and 19% on Cu (15% on Cu2). Under 40 cm⁻¹ the fit can be off by tens of cm⁻¹, and can hide a weak instability. A mode can be low because its atoms are heavy, so these shares needn't show which atom is held most loosely.", "At 600 K its phonons are strongly damped. Heat then also shifts their frequencies, which is left out, and can change the value by a third or more.", "A separate calculation of its harmonic spectrum, by frozen waves, found no imaginary mode at its own wavevectors."]}, "run_times": {"this_property": ["Drawing of randomly displaced supercells: 2 s on 4 vCPUs (Intel Xeon).", "r²SCAN single point, 120 runs: from 50 s (48 atoms, 12 k-points) to 10 min (48 atoms, 18 k-points) on 4 vCPUs, summing to 5.9 h.", "r²SCAN single point, 2 runs (60 atoms, 40 k-points): 6 s each on one H100 GPU.", "phono3py and FourPhonon, phonon Boltzmann transport with three-phonon scattering and randomly sampled four-phonon processes, after a fit of force constants to given forces (12 atoms, 810 three-phonon q-points): 5.9 min on 16 vCPUs (AMD EPYC).", "Together these used 25 vCPU-hours and 12 s of an H100."]}}